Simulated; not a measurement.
{"formula": "Mg3Pd4Sn", "space_group": "I4/mmm", "property": "Mössbauer parameters", "of": {"nucleus": "119Sn"}, "method": {"name": "r²SCAN", "program": "dft", "known_error": "In our tests its isomer shifts missed 27 measured ones by 0.12 mm/s on average, and its splittings were typically a quarter off, and too large for tin(II)."}, "notes": ["The parameters are for atoms at rest. Velocities are for the γ ray of 23.87 keV. The splitting has the sign of eQVzz, for the excited level's tabulated quadrupole moment Q of −132 mb (Stone, IAEA, INDC(NDS)-0833, 2021).", "The isomer shift is against CaSnO₃ or SnO₂, from the density at the nucleus by a straight line that is fitted to the measured shifts of 27 sites. How well it ranks similar crystals hasn't been tested.", "Spin–orbit coupling is left out, which can move the gradients at and beside Sn. In our tests it moved some heavy elements' by next to nothing, and Bi's in Bi₂Se₃ by over half."], "caution": "Some of these results are doubtful; see the notes after them.", "values": {"sites": {"Sn": {"isomer_shift_mm_per_s": 1.41, "quadrupole_splitting_mm_per_s": -0.06}}}, "structure": {"cell": {"a": 4.507, "c": 12.802}, "sites": [["Mg", "2a", 0, 0, 0], ["Mg", "4e", 0, 0, 0.2489], ["Pd", "8g", 0, 0.5, 0.1251], ["Sn", "2b", 0, 0, 0.5]], "relaxed_in": "r²SCAN", "starting_structure": "a calculated one from the Alexandria database"}, "ground_state": {"method": "r²SCAN", "program": "dft", "energy_above_hull_meV_per_atom": 5, "magnetic_order": "none"}, "notes_on_the_results": {"notes": ["At Sn, a coarser mesh of k-points changes the quadrupole splitting by 0.02 mm/s.", "So its gradient, in 10²¹ V/m², isn't given as a value: Vzz = +0.71 along c and η = 0.", "By Löwdin's projections, Sn's valence shell holds 1.44 s and 3.27 p electrons, of which the p orbital along the axis of Vzz holds 1.08 electrons, and the two across it 1.10 each on average. These counts move charge from anions to cations, so they compare only between sites with like neighbours, and to about 0.03 electron. In our tests an imbalance of under 0.2 electron followed the gradient poorly. In a few test crystals an s electron was worth about +3.6 mm/s of shift, and a p electron −0.4."]}, "run_times": {"this_property": ["r²SCAN single point with electric field gradients (8 atoms, 3,087 k-points): 6 s on 16 vCPUs (AMD EPYC).", "r²SCAN single point with electric field gradients (8 atoms, 1,600 k-points): 21 s on 4 vCPUs (AMD EPYC).", "r²SCAN single point (8 atoms, 800 k-points): 17 s on 4 vCPUs (AMD EPYC).", "Together these used 4.1 vCPU-minutes."]}}